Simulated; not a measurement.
{"formula": "C12H14Cl2N6O4", "space_group": "P-1", "property": "band gap", "method": {"name": "HSE06, without phonons or spin–orbit coupling, but for the values that name the coupling", "program": "dft", "known_error": ""}, "notes": ["Coordinates of k are in the reciprocal axes of the conventional cell."], "structure": {"cell": {"a": 8.7, "b": 9.685, "c": 10.837, "alpha": 107.14, "beta": 106.36, "gamma": 107.22}, "sites": [["C", "2i", 0.0118, 0.3124, 0.4516], ["C", "2i", 0.0588, 0.8237, 0.2924], ["C", "2i", 0.0863, 0.8577, 0.4334], ["C", "2i", 0.1443, 0.4954, 0.3522], ["C", "2i", 0.1755, 0.9207, 0.2574], ["C", "2i", 0.2115, 0.434, 0.2428], ["C", "2i", 0.2353, 0.9906, 0.5408], ["C", "2i", 0.3227, 0.0529, 0.3639], ["C", "2i", 0.3328, 0.1669, 0.7878], ["C", "2i", 0.3529, 0.0866, 0.5042], ["C", "2i", 0.3396, 0.6449, 0.8818], ["C", "2i", 0.4661, 0.3148, 0.0517], ["H", "2i", 0.0057, 0.4694, 0.3032], ["H", "2i", 0.0554, 0.2807, 0.7895], ["H", "2i", 0.1723, 0.2771, 0.6061], ["H", "2i", 0.1532, 0.8925, 0.1478], ["H", "2i", 0.1939, 0.4889, 0.1688], ["H", "2i", 0.2213, 0.6234, 0.411], ["H", "2i", 0.2464, 0.9261, 0.7083], ["H", "2i", 0.2788, 0.5373, 0.7851], ["H", "2i", 0.3487, 0.4551, 0.2909], ["H", "2i", 0.3146, 0.7403, 0.8595], ["H", "2i", 0.4146, 0.1287, 0.3372], ["H", "2i", 0.4117, 0.2966, 0.1278], ["H", "2i", 0.4408, 0.408, 0.0254], ["H", "2i", 0.4687, 0.1877, 0.5878], ["O", "2i", 0.1346, 0.7102, 0.6263], ["O", "2i", 0.3574, 0.292, 0.7747], ["O", "2i", 0.3621, 0.0324, 0.0519], ["O", "2i", 0.4339, 0.5913, 0.5737], ["N", "2i", 0.0448, 0.2421, 0.5398], ["N", "2i", 0.1626, 0.4245, 0.4539], ["N", "2i", 0.2675, 0.0218, 0.6833], ["N", "2i", 0.3139, 0.4813, 0.5667], ["N", "2i", 0.3236, 0.0255, 0.9328], ["N", "2i", 0.3724, 0.1674, 0.9249], ["Cl", "2i", 0.09, 0.2233, 0.1422], ["Cl", "2i", 0.2276, 0.605, 0.9925]], "relaxed_in": "r²SCAN+rVV10", "starting_structure": "a measured one from the Crystallography Open Database"}, "values": {"band_gap_eV": 3.61, "gap_type": "direct", "valence_top_at": "zone-boundary point k = (0, 0.5, −0.5)", "conduction_bottom_at": "zone-boundary point k = (0, 0.5, −0.5)", "least_direct_gap_eV": 3.61, "band_gap_with_spin_orbit_eV": 3.61}, "ground_state": {"method": "r²SCAN+rVV10", "program": "dft", "energy_above_hull_meV_per_atom": 366, "band_gap_eV": 2.59, "magnetic_order": "none"}, "notes_on_the_results": {"notes": ["Spin–orbit coupling doesn't change the gap in r²SCAN on this structure, and so is taken not to change HSE06's."]}, "run_times": {"this_property": ["HSE06 single point with band energies (76 atoms, 12 k-points, bands at 5 k-points): 40 s on 32 vCPUs (Intel Xeon).", "r²SCAN single point, 2 runs (76 atoms): 10 s (18 k-points) and 25 s (60 k-points) on 16 vCPUs (Intel Xeon).", "r²SCAN single point with band energies, 2 runs (76 atoms, 18 k-points): 48 s (bands at 44 k-points) and 63 s (bands at 69 k-points) on 16 vCPUs (Intel Xeon).", "r²SCAN+SOC single point with band energies (76 atoms, 18 k-points, with a search for the band edges over many further k-points): 44 s on 16 vCPUs (Intel Xeon).", "Together these used 72 vCPU-minutes.", "Of these, the runs added for a study of the band edges with spin–orbit coupling (methods run: r²SCAN, r²SCAN+SOC) used 51 vCPU-minutes.", "A calculation may also rest on runs that weren't added for it."]}}